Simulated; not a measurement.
{"material": "amorphous SiO₂/largely crystalline HfO₂ with an oxide layer of 50% Ba and 50% Ca", "family": "dipole layers between amorphous silica and largely crystalline hafnia", "design": {"dopant": "Ca", "codopant": "Ba", "share": 50}, "added_cations_1e14_per_cm2": {"Ba": 3.63, "Ca": 3.63}, "method": "Learned potentials made this structure. NEP89 quenched the two films, and PET-MAD relaxed them, and then, with every mass set to 25 u, melted the middle of the stack at 5000 K, held it at 3200 K for 4.5 ps, cooled it to 1400 K in 9 ps and then to 100 K, and relaxed it. r²SCAN at 500 eV (PAW, Γ point, dipole correction) then relaxed it for up to 12 steps, towards 0.12 eV/Å. Atoms tagged 0 stayed where the potentials put them, and those tagged 2 moved as one body. The undoped stacks' and crystalline oxides' values were calculated beforehand in the DFT code, with the same PAW files. A threshold shift is the vacuum step of a blank, which is the same stack with a layer of HfO₂, less this stack's.", "check_against_measurements": "This method missed its check: for six elements, differences between mean shifts were 0.32 V off, where 0.25 was allowed and predicting no change gives 0.44. That supports a large change's direction, and not its size. The other quantities are unchecked. No measured shift was compared for Ba. No measured shift was compared for Ca.", "limits": "There is no silicon channel, gate metal or fixed charge, and the layer was put at the interface by hand. The potentials have no explicit long-range electrostatics. PET-MAD's energies favour large dipoles more than r²SCAN's do, so it probably exaggerates differences between layers. The slab's free faces can set its gap. The melt's height is fixed by an assumed volume for each oxide, which the added thickness mostly repeats.", "note": "This is one small glass. Its step scatters from glass to glass by 0.6 to 1.2 V, depending on the layer, so only the mean of many is a prediction. A state's shares are as the DFT code divides it among the atoms, and another division would give other shares.", "zero_of_the_shifts": "The blank only adds HfO₂ to HfO₂, which should shift nothing, yet its vacuum step lies 0.26 ± 0.05 V from that of the stack with no layer, for an unknown cause. So the zero of these shifts is unsure by about that much, and those from the blank were mostly more negative than the measured ones.", "threshold_shift_of_all_cells_V": {"mean": -1.093, "standard_error": 0.077, "cells": 128, "mean_from_the_stack_with_no_layer": -0.828}, "r2SCAN": {"vacuum_step_hafnia_less_silica_eV": -2.186, "slab_gap_eV": 2.954, "highest_filled_state_shares": {"O": 0.93, "Si": 0.03, "Hf": 0.0, "Ba": 0.03, "Ca": 0.0}, "lowest_empty_state_shares": {"O": 0.4, "Si": 0.0, "Hf": 0.6, "Ba": 0.0, "Ca": 0.0}, "threshold_shift_V": 0.769, "largest_force_left_eV_per_angstrom": 0.082, "dopants": {"Ba": {"effective_coordination_number": 4.49, "oxygen_bond_angstrom": 2.629, "share_of_its_oxygens_on_Si": 0.74, "share_of_its_oxygens_on_Hf": 0.26}, "Ca": {"effective_coordination_number": 5.18, "oxygen_bond_angstrom": 2.349, "share_of_its_oxygens_on_Si": 0.67, "share_of_its_oxygens_on_Hf": 0.5}}, "Si_O_Si_bridges": 41, "oxygens_on_one_Si": 14, "O_O_bonds": 0}, "structure_from_the_learned_potentials": {"cell_angstrom": [10.5, 10.5, 29.0], "elements": "O O O O O O Si O O O O O Si Si O O Si O O Si O O Si Si O O O Si O Si Si O O O O O Si O O O Si O O Si Si Si O Si Si Si Si Si O O Si Si O O O O O Si O O Si O O O O O O O Hf O Hf Hf O Hf Hf Hf O Hf O O O O O O O Hf Hf O Hf Hf O O O O Hf O O O Hf O O O O Hf O O O O O Hf O O O Hf Hf Hf O Hf O O O Hf Hf O O O O O O O O O O Hf Hf O O O Hf O O Ba Ba Ca O Ba O O O O O O Ba Ca Ca Ca", "tags": "1101110100001111010000111111010101100110101000101111100111111001100000012111212122221221212121112122112121121112211121111222212211221222212111221111111111111111", "positions_angstrom": [[9.023, 4.057, 11.254], [2.021, 10.037, 13.251], [5.738, 10.232, 6.214], [4.65, 2.178, 12.85], [3.845, 4.18, 18.03], [4.151, 3.138, 8.14], [6.43, 6.566, 7.443], [0.669, 5.484, 11.525], [1.25, 0.537, 7.328], [0.655, 1.933, 5.207], [3.642, 8.702, 6.653], [6.142, 5.999, 8.964], [8.018, 5.688, 14.355], [4.368, 8.246, 10.324], [10.063, 1.297, 9.005], [6.311, 0.35, 11.828], [0.728, 7.141, 7.844], [2.22, 1.841, 9.392], [9.621, 7.134, 5.297], [8.644, 1.46, 8.182], [10.139, 5.967, 7.601], [3.02, 0.403, 5.535], [5.114, 6.809, 13.188], [9.571, 0.03, 11.336], [9.426, 7.473, 11.442], [9.129, 1.569, 11.606], [1.423, 7.838, 12.024], [3.955, 4.194, 16.383], [0.461, 9.756, 5.102], [6.854, 9.593, 10.964], [0.999, 1.764, 8.364], [4.733, 7.242, 11.582], [2.16, 6.698, 7.191], [0.835, 7.261, 9.485], [9.383, 5.656, 13.401], [4.944, 6.432, 6.728], [1.363, 0.512, 5.711], [7.897, 2.423, 9.295], [8.352, 9.94, 10.393], [7.773, 0.113, 7.956], [3.81, 1.797, 8.86], [8.379, 9.39, 5.785], [8.074, 6.193, 15.931], [7.14, 9.61, 6.842], [4.124, 10.233, 6.592], [3.674, 7.267, 7.363], [6.716, 2.898, 11.522], [10.28, 2.947, 6.192], [0.429, 7.022, 11.028], [8.6, 8.245, 12.629], [1.865, 9.425, 11.799], [8.215, 2.719, 10.865], [0.435, 3.617, 13.313], [0.056, 8.493, 7.248], [9.87, 8.713, 5.795], [5.512, 1.736, 11.608], [0.609, 10.155, 10.969], [3.182, 9.271, 10.814], [8.469, 7.78, 14.148], [7.826, 4.053, 14.551], [9.334, 9.734, 12.777], [9.252, 5.818, 6.245], [8.962, 2.128, 6.73], [5.693, 9.126, 9.96], [10.071, 4.58, 12.378], [9.746, 4.379, 5.601], [3.961, 7.389, 8.958], [6.796, 8.162, 7.506], [7.65, 5.815, 6.65], [4.055, 0.388, 8.086], [0.745, 3.134, 7.508], [4.677, 1.71, 10.253], [5.164, 6.684, 22.368], [8.604, 1.686, 20.23], [5.193, 0.522, 18.168], [8.568, 5.536, 17.797], [5.163, 2.8, 23.841], [7.102, 8.149, 19.79], [3.413, 4.096, 23.471], [1.875, 0.364, 18.372], [1.664, 2.8, 23.844], [6.915, 9.347, 23.469], [10.414, 0.317, 22.083], [6.913, 2.846, 21.887], [6.817, 4.502, 18.11], [5.166, 8.052, 23.839], [5.163, 10.492, 23.893], [6.952, 1.765, 18.11], [3.412, 2.845, 21.886], [1.337, 5.461, 17.366], [3.414, 9.346, 23.469], [1.629, 6.828, 20.319], [6.911, 4.096, 23.471], [10.46, 2.863, 19.734], [6.878, 7.103, 18.093], [8.624, 10.095, 16.632], [3.414, 0.318, 22.079], [1.639, 6.789, 15.843], [8.662, 6.682, 22.369], [10.417, 8.096, 21.883], [3.758, 9.804, 19.007], [8.967, 9.246, 19.528], [10.414, 9.344, 23.47], [3.425, 1.684, 18.122], [3.415, 5.568, 22.082], [8.897, 4.101, 19.387], [5.16, 1.764, 20.129], [1.663, 6.682, 22.367], [1.353, 9.176, 19.35], [1.48, 4.072, 19.115], [2.363, 4.27, 15.964], [8.664, 8.051, 23.84], [8.663, 10.493, 23.898], [6.94, 3.112, 19.677], [1.764, 1.695, 20.233], [4.1, 5.54, 13.371], [10.414, 2.844, 21.889], [8.495, 0.375, 18.419], [10.402, 7.834, 19.784], [3.466, 3.026, 19.701], [1.943, 10.208, 16.565], [5.165, 1.433, 22.368], [3.415, 8.095, 21.884], [1.663, 5.242, 23.894], [5.163, 5.242, 23.896], [5.21, 5.718, 18.49], [1.663, 1.432, 22.371], [8.665, 2.801, 23.844], [6.63, 9.906, 19.052], [5.183, 4.341, 20.051], [8.66, 5.242, 23.897], [6.912, 5.568, 22.081], [3.335, 6.848, 18.218], [6.917, 8.097, 21.883], [1.663, 8.05, 23.838], [6.916, 0.32, 22.081], [1.664, 10.491, 23.896], [3.188, 8.07, 19.774], [10.412, 4.096, 23.473], [10.295, 6.763, 18.092], [5.171, 7.192, 20.133], [8.614, 6.798, 20.241], [8.666, 1.433, 22.372], [10.411, 5.568, 22.083], [4.978, 7.992, 14.275], [3.757, 0.674, 14.697], [0.206, 8.907, 15.207], [1.957, 5.372, 13.951], [5.22, 9.902, 16.555], [4.547, 4.712, 9.995], [10.43, 1.361, 18.282], [4.675, 2.977, 15.679], [7.105, 8.424, 12.049], [6.609, 6.047, 13.46], [10.128, 4.51, 16.913], [4.773, 5.634, 16.341], [9.67, 2.548, 15.266], [5.701, 3.865, 13.892], [3.682, 7.837, 16.144], [7.002, 8.462, 15.89]]}, "structure_after_r2SCAN": {"cell_angstrom": [10.5, 10.5, 29.0], "elements": "O O O O O O Si O O O O O Si Si O O Si O O Si O O Si Si O O O Si O Si Si O O O O O Si O O O Si O O Si Si Si O Si Si Si Si Si O O Si Si O O O O O Si O O Si O O O O O O O Hf O Hf Hf O Hf Hf Hf O Hf O O O O O O O Hf Hf O Hf Hf O O O O Hf O O O Hf O O O O Hf O O O O O Hf O O O Hf Hf Hf O Hf O O O Hf Hf O O O O O O O O O O Hf Hf O O O Hf O O Ba Ba Ca O Ba O O O O O O Ba Ca Ca Ca", "tags": "1101110100001111010000111111010101100110101000101111100111111001100000012111212122221221212121112122112121121112211121111222212211221222212111221111111111111111", "positions_angstrom": [[9.104, 3.953, 11.089], [1.94, 9.93, 13.223], [5.738, 10.232, 6.214], [4.596, 2.107, 12.776], [3.874, 3.633, 17.763], [4.081, 3.142, 8.06], [6.43, 6.566, 7.443], [0.787, 5.362, 11.232], [1.25, 0.537, 7.328], [0.655, 1.933, 5.207], [3.642, 8.702, 6.653], [6.142, 5.999, 8.964], [8.261, 5.392, 14.058], [4.38, 8.194, 10.314], [10.061, 1.306, 9.011], [6.236, 0.279, 11.822], [0.728, 7.141, 7.844], [2.22, 1.828, 9.397], [9.621, 7.134, 5.297], [8.644, 1.46, 8.182], [10.139, 5.967, 7.601], [3.02, 0.403, 5.535], [5.275, 6.497, 12.983], [9.557, -0.067, 11.292], [9.389, 7.302, 11.269], [9.101, 1.462, 11.639], [1.327, 7.76, 12.001], [4.131, 3.396, 16.15], [0.461, 9.756, 5.102], [6.828, 9.552, 10.929], [0.999, 1.764, 8.364], [4.8, 7.138, 11.49], [2.16, 6.698, 7.191], [0.896, 7.314, 9.449], [9.703, 5.441, 13.234], [4.944, 6.432, 6.728], [1.363, 0.512, 5.711], [7.854, 2.359, 9.3], [8.32, 9.899, 10.354], [7.773, 0.113, 7.956], [3.794, 1.81, 8.812], [8.379, 9.39, 5.785], [8.368, 5.75, 15.669], [7.14, 9.61, 6.842], [4.124, 10.233, 6.592], [3.674, 7.267, 7.363], [6.748, 2.812, 11.545], [10.28, 2.947, 6.192], [0.432, 6.922, 10.932], [8.602, 8.078, 12.471], [1.806, 9.334, 11.764], [8.223, 2.636, 10.854], [0.657, 3.326, 12.887], [0.056, 8.493, 7.248], [9.87, 8.713, 5.795], [5.495, 1.713, 11.547], [0.594, 10.092, 10.903], [3.187, 9.178, 10.88], [8.542, 7.44, 13.924], [8.091, 3.738, 14.142], [9.34, 9.558, 12.695], [9.252, 5.818, 6.245], [8.962, 2.128, 6.73], [5.664, 9.115, 9.927], [10.276, 4.4, 12.114], [9.746, 4.379, 5.601], [3.961, 7.389, 8.958], [6.796, 8.162, 7.506], [7.65, 5.815, 6.65], [4.055, 0.388, 8.086], [0.745, 3.134, 7.508], [4.734, 1.74, 10.159], [5.388, 6.019, 22.038], [8.832, 1.004, 19.911], [5.412, -0.064, 17.889], [8.826, 4.883, 17.462], [5.387, 2.135, 23.511], [7.325, 7.489, 19.457], [3.638, 3.431, 23.141], [2.113, -0.324, 18.051], [1.888, 2.135, 23.514], [7.139, 8.682, 23.139], [10.638, -0.348, 21.753], [7.138, 2.181, 21.557], [7.066, 3.862, 17.758], [5.39, 7.387, 23.509], [5.388, 9.827, 23.563], [7.186, 1.13, 17.801], [3.636, 2.18, 21.556], [1.569, 4.709, 17.046], [3.638, 8.681, 23.139], [1.884, 6.159, 19.986], [7.136, 3.431, 23.141], [10.666, 2.148, 19.41], [7.048, 6.466, 17.773], [8.827, 9.46, 16.318], [3.638, -0.347, 21.749], [1.884, 6.074, 15.589], [8.886, 6.017, 22.039], [10.641, 7.432, 21.553], [3.98, 9.183, 18.728], [9.196, 8.543, 19.143], [10.638, 8.679, 23.14], [3.614, 1.068, 17.83], [3.639, 4.904, 21.752], [9.117, 3.412, 19.058], [5.372, 1.11, 19.825], [1.888, 6.017, 22.037], [1.583, 8.5, 19.041], [1.643, 3.39, 18.845], [2.57, 3.468, 15.623], [8.888, 7.386, 23.51], [8.888, 9.828, 23.568], [7.18, 2.474, 19.337], [1.976, 1.012, 19.925], [4.324, 5.182, 13.013], [10.639, 2.179, 21.559], [8.719, -0.289, 18.096], [10.642, 7.152, 19.459], [3.646, 2.375, 19.401], [2.276, 9.386, 16.3], [5.389, 0.768, 22.038], [3.639, 7.43, 21.554], [1.888, 4.577, 23.564], [5.388, 4.577, 23.566], [5.432, 5.064, 18.124], [1.888, 0.767, 22.041], [8.889, 2.136, 23.514], [6.852, 9.255, 18.729], [5.407, 3.667, 19.663], [8.884, 4.577, 23.567], [7.136, 4.903, 21.751], [3.662, 6.278, 17.87], [7.142, 7.432, 21.554], [1.888, 7.386, 23.508], [7.14, -0.345, 21.751], [1.889, 9.826, 23.566], [3.436, 7.423, 19.457], [10.637, 3.431, 23.143], [10.572, 6.037, 17.798], [5.404, 6.503, 19.834], [8.837, 6.127, 19.904], [8.89, 0.768, 22.042], [10.636, 4.903, 21.753], [5.092, 7.585, 14.15], [4.178, 0.038, 14.267], [0.381, 8.233, 14.953], [2.289, 4.729, 13.733], [5.419, 9.35, 16.287], [4.507, 4.703, 9.938], [10.674, 0.644, 17.965], [4.962, 2.173, 15.593], [7.092, 8.357, 11.986], [6.794, 5.758, 13.226], [10.332, 3.82, 16.555], [5.005, 4.79, 15.962], [9.839, 2.013, 14.64], [5.878, 3.618, 13.904], [3.733, 7.478, 15.958], [7.148, 7.932, 15.709]]}, "run_times": ["melt and quench of 2 cells with the learned potential PET-MAD, 64 runs (160 atoms): 1,966 to 6,242 s each on 4 vCPUs (AMD EPYC, Intel Xeon).", "r²SCAN relaxation, 128 runs (160 atoms): 118 to 1,112 s each on 16 vCPUs (AMD EPYC, Intel Xeon).", "HSE06 single point, 4 runs (160 atoms): 519 to 1,405 s each on 16 vCPUs (AMD EPYC, Intel Xeon)."]}